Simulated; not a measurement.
{"formula": "Sc2Se3", "space_group": "C2/c", "property": "Bader charges", "method": {"name": "r²SCAN, with Bader's analysis of the density", "program": "our DFT code", "known_error": "In our tests on over 100 crystals, our DFT code's and VASP's mean charges of an element differed by 0.01 e in the median, and by about 0.3 e at most, in perchlorates, where our DFT code's match a calculation with all the electrons."}, "notes": ["A Bader charge is not an oxidation state: in a salt it's usually smaller, and in an alloy it also counts how the atoms share the space.", "Our own script averages the atoms' charges, and gives any maximum of the density on a bond between two like atoms of a non-metal or metalloid to those atoms."], "caution": "The crystal's structure or ground state is in some doubt; see the notes after the results.", "values": {"mean_charges_e": {"Sc": 1.8, "Se": -1.2}, "mean_basin_volumes_Å3": {"Sc": 10.7, "Se": 33.2}}, "structure": {"cell": {"a": 6.744, "b": 11.489, "c": 6.634, "beta": 109.78}, "sites": [["Sc", "4e", 0, 0.2464, 0.25], ["Sc", "4e", 0, 0.5876, 0.25], ["Se", "4c", 0.25, 0.25, 0], ["Se", "8f", 0.2371, 0.4135, 0.5006]], "relaxed_in": "r²SCAN", "starting_structure": "a calculated one from the Alexandria database"}, "ground_state": {"method": "r²SCAN", "program": "our DFT code", "energy_above_hull_meV_per_atom": 35, "magnetic_order": "none"}, "notes_on_the_results": {"notes": ["The remaining notes are on the crystal's structure and ground state.", "The crystal lies 35 meV per atom above another structure of this formula, one from the Materials Project in space group Fddd.", "At its size, the gap in r²SCAN is typically 20 to 40% too narrow, by our tests, and can be under half the real one."]}, "run_times": {"this_property": ["Our DFT code, r²SCAN single point with Bader charges (10 atoms, 180 k-points): 29 s on 4 vCPUs (AMD EPYC)."]}}